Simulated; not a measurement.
{"material": "amorphous Hf₄₆Al₃₄La₂₀ oxide", "family": "amorphous high-κ oxides", "design": {"base": "Hf", "second": "La", "second_percent": 20, "third": "Al", "third_percent": 34, "fourth": null, "fourth_percent": 0, "nitrogen": 0}, "nominal_atomic_percent": {"Al": 12.45, "Hf": 16.85, "La": 7.33, "O": 63.37}, "method": "One cell of this glass, which learned potentials quenched from the melt and DFT then relaxed. One cell's values scatter about the glass's. Springs kept the hot anions from pairing. So fast a quench leaves more disorder than a real glass has, and the composition may really crystallise or unmix. VASP then calculated the cells in r²SCAN+rVV10 at one k-point, without spin. A cell counts as relaxed if no force is over 0.15 eV/Å. A learned potential proposes how the ions follow a strain or a field, and directions in which it slides are pinned. That can leave one cell's modulus a fifth too high. The moduli are Voigt's averages, an upper bound. Neighbours are counted within 1.32 times the cation's usual distance to its three nearest anions, and their means are over the cations. The mean bond length averages each kind of bond's median. The formation energy is from the elements' crystals and molecules, whose runs had their own cutoff and k-meshes, with no correction. The electrons' responses are plain r²SCAN's. The spectrum is of independent electrons on a finer mesh, with the empty bands raised by HSE06's shift. Tauc's line is fitted where α is 30,000 to 200,000 per cm, and no gap is given where it ends well below the cells' lowest transitions. The index is at 633 nm, from ε∞ in a finite field, with that spectrum's dispersion.", "check_against_measurements": {"summary": "Against measurements on dense films and bulk glasses of oxides and oxynitrides, this method's mean error, and its root-mean-square error in a change, were: density 1% low and 5% (45 cases); Young's modulus 18% low and 21% (29 cases); index 1% high and 3% (34 cases); dielectric constant κ 3% low and 37% (76 cases); Tauc gap 13% low and 23% (31 cases, and 1 with no value). Over amorphous materials of all sorts, they were 1% high and 2% for 50 bond lengths, and 1% high and 13% for 53 coordination numbers. No formation energy or thermal conductivity was compared.", "properties": {"density": {"bar": "met", "least_change_taken_as_resolved": "12%"}, "Young's modulus": {"bar": "missed, with an error in a change of 21% (23% among films), against a bar of 11% and 64% for predicting no change", "least_change_taken_as_resolved": "26%"}, "refractive index": {"bar": "missed, with an error in a change of 4.1% among films, against a bar of 3.5% and 19% for predicting no change", "least_change_taken_as_resolved": "7%"}, "dielectric constant κ": {"bar": "missed, with an error in a change of 37% (45% among films), against a bar of 15% and 90% for predicting no change", "least_change_taken_as_resolved": "57%"}, "Tauc gap": {"bar": "missed, with an error in a change of 23%, against a bar of 9% and 39% for predicting no change", "least_change_taken_as_resolved": "26%"}, "mean bond length": {"bar": "missed, with an error in a change of 2.7% among films, against a bar of 2% and 22% for predicting no change", "least_change_taken_as_resolved": "4%"}, "mean coordination number": {"bar": "missed, with an error in a change of 13% (15% among films), against a bar of 10% and 69% for predicting no change", "least_change_taken_as_resolved": "17%"}}}, "atoms_in_the_cell": {"Al": 13, "Hf": 17, "La": 7, "O": 64}, "density_g_per_cm3": 7.191, "youngs_modulus_gpa": 139.061, "mean_coordination": 6.108, "mean_bond_length_angstrom": 2.144, "formation_energy_ev_per_atom": -3.585, "static_dielectric_constant": 18.349, "refractive_index": 1.987, "tauc_gap_ev": 5.628, "bulk_modulus_gpa": 132.975, "shear_modulus_gpa": 52.448, "electronic_dielectric_constant": 3.85, "hse06_gap_between_levels_at_gamma_ev": 5.551, "failures": [], "structure_from_the_learned_potential": {"cubic_cell_side_angstrom": 10.795, "positions_angstrom": {"Al": [[8.352, 9.883, 8.867], [4.587, 6.149, 2.585], [7.802, 4.845, 5.634], [10.782, 9.931, 1.418], [3.539, 6.001, 8.266], [9.485, 9.081, 3.943], [3.061, 0.461, 1.965], [10.704, 0.944, 9.596], [7.959, 8.603, 6.058], [4.937, 2.096, 3.788], [1.313, 3.266, 7.756], [6.462, 1.449, 9.182], [2.552, 3.585, 1.635]], "Hf": [[2.648, 8.315, 1.433], [4.967, 3.51, 7.459], [1.251, 5.941, 10.286], [2.775, 4.355, 4.965], [5.88, 9.75, 4.021], [6.62, 6.664, 7.824], [10.585, 0.075, 6.576], [9.092, 7.412, 10.555], [5.463, 9.622, 7.908], [5.856, 9.017, 0.419], [8.238, 0.593, 1.287], [10.022, 3.788, 1.057], [1.605, 8.967, 8.68], [0.611, 6.421, 3.132], [7.082, 1.324, 6.181], [7.398, 3.715, 2.822], [7.466, 6.989, 3.061]], "La": [[3.438, 1.102, 9.668], [3.031, 0.705, 5.897], [10.609, 6.4, 6.893], [3.177, 7.705, 5.456], [5.561, 4.641, 0.117], [8.883, 3.859, 8.773], [10.315, 2.841, 4.616]], "O": [[2.975, 2.659, 7.931], [7.52, 3.111, 4.911], [1.253, 3.542, 6.029], [9.33, 4.456, 6.476], [7.749, 8.78, 4.164], [2.239, 7.951, 10.305], [3.576, 5.004, 6.808], [0.311, 1.77, 7.935], [3.882, 4.732, 1.614], [5.594, 7.717, 3.539], [8.91, 2.269, 2.352], [1.929, 8.038, 3.348], [10.449, 4.586, 2.871], [6.361, 4.938, 6.631], [1.7, 6.415, 1.445], [2.314, 7.177, 7.737], [9.705, 7.43, 3.4], [10.497, 8.304, 0.876], [4.349, 2.967, 5.267], [10.704, 7.525, 9.046], [9.976, 10.375, 8.545], [5.144, 7.786, 6.961], [3.644, 0.965, 3.502], [9.681, 10.293, 2.758], [2.08, 3.462, 3.339], [6.654, 9.891, 6.012], [1.34, 9.552, 6.723], [8.008, 9.426, 10.511], [2.979, 5.249, 9.723], [9.002, 1.069, 5.846], [5.124, 1.136, 7.241], [7.336, 0.271, 8.125], [5.214, 2.769, 9.466], [8.117, 5.314, 3.953], [0.523, 4.705, 8.498], [5.739, 2.779, 2.421], [7.83, 8.542, 7.865], [9.668, 9.149, 5.714], [7.511, 1.594, 10.592], [4.499, 7.422, 1.254], [4.157, 9.692, 5.013], [10.113, 2.567, 10.203], [5.518, 10.698, 9.815], [1.423, 10.758, 9.69], [3.493, 9.849, 8.142], [10.024, 0.297, 0.373], [10.022, 5.629, 0.141], [5.743, 8.141, 9.406], [0.823, 0.954, 5.15], [7.976, 4.201, 0.908], [6.199, 5.447, 2.429], [1.218, 5.999, 5.007], [1.219, 4.036, 0.578], [1.655, 10.211, 1.776], [7.493, 7.43, 1.122], [6.136, 0.959, 4.405], [8.054, 6.096, 9.17], [4.066, 9.951, 1.193], [5.219, 5.422, 8.705], [3.732, 5.872, 4.074], [7.039, 2.712, 7.765], [7.985, 6.8, 6.128], [6.684, 10.204, 2.023], [2.981, 1.946, 1.04]]}}, "structure_relaxed_by_dft": {"cubic_cell_side_angstrom": 10.751, "positions_angstrom": {"Al": [[8.372, 9.853, 8.812], [4.521, 6.156, 2.592], [7.747, 4.827, 5.601], [10.734, 9.923, 1.419], [3.644, 6.214, 8.116], [9.395, 9.094, 3.915], [3.121, 0.403, 1.947], [10.653, 0.934, 9.555], [7.942, 8.59, 6.041], [4.939, 2.015, 3.787], [1.279, 3.214, 7.738], [6.476, 1.403, 9.006], [2.554, 3.55, 1.673]], "Hf": [[2.608, 8.298, 1.336], [4.928, 3.576, 7.465], [1.306, 5.9, 10.187], [2.747, 4.338, 4.965], [5.775, 9.762, 4.084], [6.62, 6.605, 7.818], [10.502, 0.103, 6.522], [9.075, 7.373, 10.543], [5.28, 9.471, 7.766], [5.879, 8.928, 0.374], [8.159, 0.625, 1.273], [10.006, 3.793, 1.061], [1.41, 8.991, 8.634], [0.552, 6.477, 3.036], [7.147, 1.357, 6.15], [7.349, 3.735, 2.806], [7.384, 7.004, 3.089]], "La": [[3.533, 1.006, 9.703], [3.007, 0.72, 6.019], [10.59, 6.275, 6.874], [3.001, 7.723, 5.397], [5.496, 4.609, 0.124], [8.804, 3.777, 8.787], [10.277, 2.843, 4.56]], "O": [[2.924, 2.532, 7.874], [7.507, 3.121, 4.877], [1.174, 3.643, 6.046], [9.233, 4.403, 6.496], [7.662, 8.819, 4.149], [2.168, 7.956, 10.19], [3.508, 4.989, 6.799], [0.176, 1.761, 7.876], [3.839, 4.733, 1.63], [5.476, 7.748, 3.591], [8.883, 2.302, 2.327], [1.884, 8.076, 3.288], [10.478, 4.587, 2.853], [6.254, 4.986, 6.487], [1.727, 6.402, 1.406], [2.128, 7.161, 7.642], [9.574, 7.439, 3.357], [10.504, 8.264, 0.936], [4.289, 2.877, 5.245], [10.59, 7.465, 9.026], [10.11, 10.108, 8.503], [4.796, 7.475, 7.157], [3.907, 0.583, 3.492], [9.629, 10.309, 2.74], [2.102, 3.316, 3.372], [6.666, 9.865, 6.043], [1.358, 9.598, 6.645], [8.007, 9.331, 10.436], [3.097, 5.424, 9.613], [8.995, 0.995, 5.559], [5.268, 0.974, 7.336], [7.838, 0.576, 8.075], [5.194, 2.713, 9.415], [8.103, 5.32, 3.934], [0.53, 4.635, 8.54], [5.697, 2.765, 2.434], [7.659, 8.571, 7.835], [9.642, 9.085, 5.687], [7.423, 1.606, 10.526], [4.463, 7.418, 1.267], [4.291, 9.626, 5.496], [10.106, 2.54, 10.197], [5.695, 10.523, 9.577], [1.439, 0.052, 9.68], [3.386, 9.804, 8.198], [9.927, 0.251, 0.318], [10.017, 5.626, 0.203], [5.698, 7.962, 9.38], [0.872, 1.011, 5.172], [7.937, 4.222, 0.888], [6.139, 5.454, 2.474], [1.15, 6.014, 4.908], [1.269, 4.005, 0.56], [1.658, 10.208, 1.769], [7.432, 7.414, 1.144], [6.207, 0.973, 4.408], [8.053, 6.051, 9.131], [4.028, 9.938, 0.954], [5.291, 5.274, 8.652], [3.644, 5.862, 4.062], [6.943, 2.809, 7.648], [7.925, 6.8, 6.112], [6.62, 10.179, 1.983], [3.074, 1.933, 1.122]]}}, "run_times": ["melt and quench on the learned potential PET-MAD-S 1.6 (with VASP's single points, to correct its pressure), 6 runs (101 atoms): 6,177 to 13,662 s each on 4 vCPUs (AMD EPYC, Intel Xeon).", "r²SCAN+rVV10 relaxation in VASP, 6 runs (101 atoms): 425 to 1,100 s each on 16 vCPUs (AMD EPYC, Intel Xeon).", "r²SCAN response to a field in VASP, 4 runs (101 atoms): 1,762 to 2,155 s each on 16 vCPUs (AMD EPYC, Intel Xeon).", "r²SCAN+rVV10 force constants in VASP, 4 runs (101 atoms): 920 to 1,215 s each on 16 vCPUs (AMD EPYC, Intel Xeon).", "r²SCAN+rVV10 elastic constants in VASP, 6 runs (101 atoms): 946 to 4,918 s each on 16 vCPUs (AMD EPYC, Intel Xeon).", "HSE06 levels in VASP, 4 runs (101 atoms): 208 to 373 s each on 16 vCPUs (AMD EPYC).", "r²SCAN optical spectrum in VASP, 4 runs (101 atoms): 671 to 1,055 s each on 16 vCPUs (AMD EPYC, Intel Xeon)."]}